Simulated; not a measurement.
{"formula": "PdAl4Si", "space_group": "R-3m", "property": "plasma frequency and Fermi velocity", "method": {"name": "r²SCAN", "program": "The DFT code and BoltzTraP2 26.3.1", "known_error": "In our tests on 28 metals, its plasma frequencies missed the measured ones by 13% in the median and were mostly too high, most of all in the magnets Fe and FeSn, at 1.7 and 2.6 times the measured."}, "notes": ["BoltzTraP2 interpolated the bands from 213 irreducible k-points. The sums over the Fermi surface are at 300 K, without spin–orbit coupling. The plasma frequency is Drude's, unscreened. All electrons are taken to have one mean free path λ, which isn't calculated. Correlations that make electrons heavier are left out."], "caution": "The crystal's structure or ground state is in some doubt; see the notes after the results.", "structure": {"cell": {"a": 4.222, "c": 20.371}, "sites": [["Pd", "3a", 0, 0, 0], ["Al", "6c", 0, 0, 0.1209], ["Al", "6c", 0, 0, 0.3694], ["Si", "3b", 0, 0, 0.5]], "relaxed_in": "r²SCAN", "starting_structure": "a calculated one from the Materials Project"}, "values": {"plasma_frequency_eV": 5.82, "rms_fermi_velocity_1e5_m_per_s": 8.81, "resistivity_times_mean_free_path_1e-16_ohm_m2": 13.6, "lowest_plasma_frequency_eV": 3.86, "highest_plasma_frequency_eV": 6.59, "resistivity_times_mean_free_path_along_best_axis_1e-16_ohm_m2": 10.9, "resistivity_times_mean_free_path_along_worst_axis_1e-16_ohm_m2": 27.0}, "ground_state": {"method": "r²SCAN", "program": "dft", "energy_above_hull_meV_per_atom": 28, "magnetic_order": "none"}, "notes_on_the_results": {"notes": ["The plasma frequency is 6.59 eV in the ab plane and 3.86 along c, with a root mean square of 5.82. On their own k-mesh, these sums have 0.29 states per eV and atom at the Fermi level.", "The resistivity times λ is 10.9 × 10⁻¹⁶ Ω m² in the ab plane and 27.0 along c, with a harmonic mean of 13.6.", "The remaining notes are on the crystal's structure and ground state.", "Another structure of this formula, one built by analogy with a form of PdGaAl₄, in space group I4_1/amd, lies 24 meV per atom below the crystal."]}, "run_times": {"this_property": ["r²SCAN single point with band energies, 2 runs (6 atoms, 500 k-points): 8 s (bands at 213 k-points) and 15 s (bands at 98 k-points) on 4 vCPUs.", "r²SCAN single point with band energies (6 atoms, 500 k-points, bands at 320 k-points): 6 s on 16 vCPUs (AMD EPYC).", "BoltzTraP2, band interpolation and Boltzmann transport, 2 runs (6 atoms, 4 bands): 14 s (98 irreducible k-points) and 14 s (213 irreducible k-points) on 4 vCPUs (Intel Xeon).", "Together these used 5.0 vCPU-minutes."]}}